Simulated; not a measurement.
{"formula": "ZrNiIrZn", "space_group": "I-4m2", "property": "Bader charges", "method": {"name": "r²SCAN, with Bader's analysis of the density", "program": "our DFT code", "known_error": "In our tests on over 100 crystals, our DFT code's and VASP's mean charges of an element differed by 0.01 e in the median, and by about 0.3 e at most, in perchlorates, where our DFT code's match a calculation with all the electrons."}, "notes": ["A Bader charge is not an oxidation state: in a salt it's usually smaller, and in an alloy it also counts how the atoms share the space.", "Our own script averages the atoms' charges, and gives any maximum of the density on a bond between two like atoms of a non-metal or metalloid to those atoms.", "Electrons between the atoms, as in an electride, count as an atom's unless the density has a maximum there.", "The values leave out spin–orbit coupling."], "structure": {"cell": {"a": 4.088, "c": 7.114}, "sites": [["Zr", "2a", 0, 0, 0], ["Ni", "2c", 0, 0.5, 0.25], ["Ir", "2d", 0, 0.5, 0.75], ["Zn", "2b", 0, 0, 0.5]], "relaxed_in": "r²SCAN", "starting_structure": "a calculated one from the Alexandria database"}, "values": {"mean_charges_e": {"Zr": 1.68, "Ni": -0.37, "Ir": -1.49, "Zn": 0.18}, "mean_basin_volumes_Å3": {"Zr": 12.2, "Ni": 13.6, "Ir": 21.4, "Zn": 12.2}}, "ground_state": {"method": "r²SCAN", "program": "our DFT code", "energy_above_hull_meV_per_atom": 67, "magnetic_order": "none"}, "run_times": {"this_property": ["Our DFT code, r²SCAN single point with Bader charges (4 atoms, 3,456 k-points): 33 s on 4 vCPUs (AMD EPYC)."]}}